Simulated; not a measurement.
{"formula": "CaPt2Au4", "space_group": "I4/mmm", "property": "Mössbauer parameters", "of": {"nucleus": "197Au"}, "method": {"name": "r²SCAN", "program": "dft", "known_error": "Those of linear gold(I) were 11 to 38% too small, and those of square-planar gold(III) up to 1.9 mm/s off, most of all where the measured one is near zero."}, "notes": ["Spin–orbit coupling is left out, which can move the gradients at and beside Pt and Au. In our tests it moved some heavy elements' by next to nothing, and Bi's in Bi₂Se₃ by over half."], "structure": {"cell": {"a": 6.896, "c": 5.461}, "sites": [["Ca", "2a", 0, 0, 0], ["Pt", "4d", 0, 0.5, 0.25], ["Au", "8h", 0.2978, 0.2978, 0]], "relaxed_in": "r²SCAN", "starting_structure": "a calculated one from the Alexandria database"}, "values": {"sites": {"Au": {"isomer_shift_mm_per_s": null, "quadrupole_splitting_mm_per_s": 2.86, "Vzz_1e21_V_per_m2": 24.8, "asymmetry": 0.73, "Vzz_axis": "at right angles to c (towards a neighbouring Ca)"}}}, "ground_state": {"method": "r²SCAN", "program": "dft", "energy_above_hull_meV_per_atom": 39, "magnetic_order": "none"}, "notes_on_the_results": {"notes": ["The parameters are for atoms at rest. Velocities are for the γ ray of 77.3 keV. The splitting has the sign of eQVzz, for the ground level's tabulated quadrupole moment Q of +547 mb (Stone, IAEA, INDC(NDS)-0833, 2021).", "At Au the isomer shift comes out as +1.78 mm/s.", "By Löwdin's projections in the DFT code, Au's d orbitals hold 9.71 electrons, and dxy + dx²−y² − (dxz + dyz)/2 − dz² is −0.02, with z along the axis of Vzz. These counts move charge from anions to cations, so they compare only between sites with like neighbours, and to about 0.03 electron. A positive imbalance makes Vzz more positive, but uneven p orbitals, which aren't counted, often outweigh it.", "The isomer shift is against a source in Pt, from the density at the nucleus by a straight line that is fitted to the measured shifts of 12 sites. It misses those by nearly a fifth of their range, so the shift isn't given as a value."]}, "run_times": {"this_property": ["r²SCAN single point with electric field gradients (7 atoms, 2,880 k-points): 37 s on 4 vCPUs (Intel Xeon).", "r²SCAN single point with electric field gradients on a coarser k-mesh as a check (7 atoms, 1,536 k-points): 30 s on 4 vCPUs (Intel Xeon).", "r²SCAN single point (7 atoms, 9×9×9 k-mesh): 19 s on 4 vCPUs (AMD EPYC).", "Together these used 5.7 vCPU-minutes."]}}